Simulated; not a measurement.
{"formula": "CuC2O2N2H10Cl2", "space_group": "P-1", "property": "electronic permittivity and Born charges", "method": {"name": "HSE06 perturbation theory, with the ions held, on the structure from r²SCAN+rVV10, in its magnetic order", "program": "dft", "known_error": "In our tests of HSE06 on 15 magnetic insulators, beside four in which it gave no value or didn't finish, the electronic permittivity was typically 6% from the measured one, and no crystal's mean error was much over 10%, except in two compounds of Eu, whose values were 20 and 51% too high, but no tested crystal was molecular or hydrogen-bonded or was made of layers or chains."}, "notes": ["The indices and the reflectance, at normal incidence, hold well below the gap and above the vibrations, and the polarisability is by Clausius and Mossotti's relation. A single permittivity is a mean over directions, and the single index and the reflectance follow from the mean electronic permittivity. The principal indices are listed lowest first, and the birefringence is their spread.", "Tensors have x along a and y in the plane of a and b, and a Born tensor is that of the atom at its site's listed position, with a row for each direction of the field. An element's sites are numbered in the structure's order.", "The structure's stability wasn't tested in HSE06.", "The remaining notes are on the crystal's structure and ground state.", "Without a U, the gap in r²SCAN+rVV10 of a compound with moments on an open d shell can be several times too narrow.", "r²SCAN+rVV10 can choose the wrong magnetic order, or give one to a crystal that really has none."], "caution": "Some of these results are doubtful; see the notes after them.", "values": {"electronic_permittivity": 2.86, "refractive_index": 1.69, "principal_refractive_indices": [1.632, 1.694, 1.746], "birefringence": 0.114, "reflectance_below_the_gap": 0.066, "electronic_polarisability_Å3_per_formula_unit": 15.9, "electronic_permittivity_tensor": [[2.88, 0.13, 0.14], [0.13, 2.83, -0.02], [0.14, -0.02, 2.88]], "born_charges_e": [{"site": "N", "mean": -0.18, "tensor": [[-0.23, 0.06, 0.36], [0.01, -0.43, 0.15], [0.3, 0.17, 0.12]]}, {"site": "H1", "mean": 0.32, "tensor": [[0.36, -0.06, -0.08], [-0.1, 0.45, 0.08], [-0.06, 0, 0.15]]}, {"site": "H2", "mean": 0.01, "tensor": [[-0.08, 0.08, 0], [-0.01, 0.04, 0.06], [0.12, 0.07, 0.08]]}, {"site": "H3", "mean": 0.03, "tensor": [[0.11, -0.02, -0.01], [0, -0.09, -0.05], [0.02, 0.06, 0.08]]}, {"site": "H4", "mean": 0.33, "tensor": [[0.48, -0.09, -0.04], [0, 0.31, -0.04], [-0.12, -0.02, 0.21]]}, {"site": "H5", "mean": 0.08, "tensor": [[0.07, -0.03, -0.02], [-0.03, 0.08, 0.05], [-0.04, 0.03, 0.11]]}, {"site": "Cu", "mean": 1.7, "tensor": [[1.96, 0.1, -0.03], [0.25, 1.73, -0.06], [0.02, -0.1, 1.4]]}, {"site": "C", "mean": 0.43, "tensor": [[0.28, 0.08, -0.14], [0.13, 0.56, -0.21], [-0.27, -0.36, 0.44]]}, {"site": "O", "mean": -0.8, "tensor": [[-0.65, -0.03, 0.02], [-0.11, -0.71, 0.27], [0.13, 0.34, -1.04]]}, {"site": "Cl", "mean": -1.08, "tensor": [[-1.32, -0.04, -0.09], [-0.02, -1.09, -0.28], [-0.09, -0.23, -0.85]]}]}, "structure": {"cell": {"a": 3.737, "b": 5.561, "c": 8.627, "alpha": 99.93, "beta": 98.71, "gamma": 90.98}, "sites": [["N", "2i", 0.0082, 0.1938, 0.8265], ["H", "2i", 0.0156, 0.6238, 0.1314], ["H", "2i", 0.1035, 0.2311, 0.5422], ["H", "2i", 0.1828, 0.5333, 0.3853], ["H", "2i", 0.2594, 0.1741, 0.7922], ["H", "2i", 0.3655, 0.7871, 0.537], ["Cu", "1a", 0, 0, 0], ["C", "2i", 0.1669, 0.7284, 0.4301], ["O", "2i", 0.2524, 0.8676, 0.3142], ["Cl", "2i", 0.4593, 0.2768, 0.1359]], "relaxed_in": "r²SCAN+rVV10", "starting_structure": "a measured one from the Crystallography Open Database"}, "ground_state": {"method": "r²SCAN+rVV10", "program": "dft", "energy_above_hull_meV_per_atom": 370, "magnetic_order": "antiferromagnetic"}, "notes_on_the_results": {"notes": ["Where the gap without exact exchange is narrow or closed, as it is here, HSE06's electronic permittivity can be far off."]}, "run_times": {"this_property": ["HSE06 single point (38 atoms, 16 k-points, spin-polarised): 60 s on 16 vCPUs (Intel Xeon).", "HSE06 DFPT permittivity and Born charges with their ground state (38 atoms, 16 k-points, further k-points of its own for the field's response, spin-polarised): 4.0 min on 32 vCPUs (Intel Xeon).", "Together these used 2.4 vCPU-hours."]}}